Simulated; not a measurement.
{"property": "migration barrier, by several methods", "host": "GaN", "host_structure": "wurtzite", "defect": "interstitial Ca", "charge": 2, "unpaired_electrons": 0, "definition": "The highest point of the lowest path that was found on which the guest can travel without end in at least one direction, counted from the defect's lowest form (a form is a relaxed local minimum), at a fixed charge and spin. As for diffusion in equilibrium, the path needn't pass through that form, though a guest that starts there has to get out of it first. The guest may take a host atom's site while that atom stays beside it (within 3.3 Å for the lowest form, unless the path has a lower one, and about 4.7 Å on the way, or 0.3 Å more in the larger cell). It leaves out the energy to form the defect, and any trapping at others. That path is r²SCAN's, for travel within the (0 0 1) plane. Only this charge was tried. It needn't be the stable one at a given Fermi level.", "in_every_method": "The structures are r²SCAN's, in fixed supercells on the host's r²SCAN lattice, and the other methods' values are at those. A method shares the doubts of those that it builds on. There is no zero-point, thermal or spin–orbit term, and the two functionals have no added dispersion term. The values are for supercells with no spin polarisation, and a state with opposite moments on two parts of the defect can be lower. A charged cell has a uniform background, and no correction, which would nearly cancel in a barrier.", "check_against_measurements": "Only the two functionals were set against measurements of anything like this defect. The search can miss a lower form or path, which no later method would mend, and a measured barrier can include trapping or be along a harder direction.", "methods": [{"method": "r²SCAN", "program": "dft", "how": "Plane-wave PAW DFT, on the host's r²SCAN lattice, with the supercell fixed and all atoms free. Forms were relaxed from many starts and joined by climbing-image elastic bands, in r²SCAN at 420 eV, in 96 sites with one mean-value k-point. The search then went on from its low forms and hops in 300 sites with one mean-value k-point. In all it took 94 relaxations and 60 bands in r²SCAN. r²SCAN's barrier is from single points on the deciding structures, at 520 eV with 2×2×2 k-points. Those runs were made earlier, and aren't among the times below.", "known_error": "It missed 10 loosely measured barriers of interstitials, most in nitrides, by 0.43 eV on average (at worst 1.15 too low).", "barrier_eV": 1.31}, {"method": "HSE06", "program": "dft", "how": "r²SCAN's value, plus the change from r²SCAN to HSE06 in self-consistent single points, in 96 sites at 520 eV with one mean-value k-point.", "known_error": "With its own structures it did about as well as r²SCAN on those.", "doubts": ["Some of these results are doubtful; see the notes after them."], "barrier_eV": 1.29, "notes_on_the_results": {"doubts": ["r²SCAN's value in the smaller cell, where this and the later corrections are taken, differs from the larger cell's by 0.28 eV."]}}, {"method": "RPA+ on r²SCAN's orbitals", "program": "dft", "how": "r²SCAN's value, plus the change from r²SCAN to exact exchange with random-phase correlation and a local short-range correction, evaluated once on r²SCAN's orbitals. That is for the whole cell of 96 sites at 500 eV, without the cores' correlation, at the one k-point (½, ½, 0).", "known_error": "It wasn't checked on this sort of defect, and was no nearer than r²SCAN to other guests' measured barriers. Another k-point moved its change by up to 0.24 eV in a test with a small gap, and by 0.03 or less in four others.", "barrier_eV": 1.42, "each_run_with_its_scf": ["26.4 minutes on 32 vCPUs, with 28 GiB", "29.3 minutes on 32 vCPUs, with 28 GiB"]}, {"method": "RPA+ on HSE06's orbitals", "program": "dft", "how": "HSE06's value, plus the change from HSE06 to exact exchange with random-phase correlation and a local short-range correction, evaluated once on HSE06's orbitals. That is for the whole cell of 96 sites at 500 eV, without the cores' correlation, at the one k-point (½, ½, 0).", "known_error": "It wasn't checked on this sort of defect, and was no nearer than r²SCAN to other guests' measured barriers. Other k-points moved its change by up to 0.05 eV in five hops in Si and Ge.", "barrier_eV": 1.4, "each_run_with_its_scf": ["38.1 minutes on 32 vCPUs, with 35 GiB", "37.3 minutes on 32 vCPUs, with 35 GiB"]}, {"method": "CCSD(T) embedded in RPA+", "program": "dft", "how": "The value in RPA+ on HSE06's orbitals, plus the change when coupled cluster with singles, doubles and perturbative triples replaces it for a region around the defect, in the same cell and at the same k-point. It keeps about 8 to 11 virtual natural orbitals for each occupied one, with an MP2 correction for more. The rest of the crystal stays in RPA+.", "known_error": "It wasn't checked on this sort of defect, and was no nearer than r²SCAN to other guests' measured barriers. A larger region or more virtual orbitals moved it by up to 0.03 eV in five simple closed-shell hops.", "why_null": "It wasn't run, since a region of whole shells, with all the nearest neighbours of the atoms that change, would have over about 48 occupied orbitals, the limit that was set for these machines' memory.", "barrier_eV": null}], "structures": {"about": "r²SCAN's places in the smaller cell, in Å, of the atoms near the change, at the minimum and then at the saddle, where like atoms are paired by nearness. The saddle needn't lie beside the minimum, so the arrows needn't show a single hop, and an atom's periodic image may be nearer to the guest than the place that is shown.", "unit_cell_ang": [[3.183, 0.0, 0.0], [-1.591, 2.757, 0.0], [0.0, 0.0, 5.183]], "supercell_ang": [[0.0, 0.0, -10.367], [9.549, -5.513, 0.0], [-9.549, -5.513, 0.0]], "atoms": ["Ca 0.00 0.00 0.00 → 1.51 -0.96 -0.06", "N 1.64 -0.95 1.02 → 1.59 -0.92 1.97", "Ga 1.82 -1.06 -1.13 → 1.60 -0.92 -2.36", "N 3.34 -1.93 -1.65 → 3.17 -1.84 -1.70", "N 1.61 -0.93 -4.14 → 1.59 -0.92 -4.22", "Ga 3.22 -1.86 1.68 → 3.31 -1.90 1.90", "N 1.57 0.91 -1.57 → 1.59 0.91 -1.70", "N 0.00 -1.82 -1.57 → 0.00 -1.84 -1.72", "Ga 1.70 0.98 1.76 → 1.60 1.06 1.90", "Ga 0.00 -1.96 1.76 → -0.13 -1.91 1.93", "Ga 1.61 -0.93 4.27 → 1.60 -0.92 4.04", "N -1.65 -0.95 1.02 → -1.54 -0.93 1.01", "N 0.00 1.90 1.02 → 0.04 1.81 1.01", "Ga 0.00 2.11 -1.13 → 0.00 1.84 -0.96", "Ga -1.83 -1.05 -1.13 → -1.60 -0.93 -0.97", "N -1.57 0.91 -1.58 → -1.59 0.92 -1.57", "Ga 1.60 0.92 -3.55 → 1.59 1.13 -3.76", "Ga 3.24 -1.87 -3.61 → 3.36 -1.94 -3.76", "Ga 0.00 -1.85 -3.55 → -0.18 -1.94 -3.77", "Ga -1.70 0.98 1.76 → -1.58 0.92 1.64", "N 1.60 0.92 3.66 → 1.59 1.05 3.82", "N 3.19 -1.84 3.62 → 3.29 -1.90 3.82", "N 0.00 -1.85 3.66 → -0.11 -1.90 3.84", "Ga 3.22 -3.72 -0.94 → 3.18 -3.67 -0.96", "Ga 4.84 -0.93 -0.94 → 4.76 -0.92 -0.96", "N 3.18 -3.68 1.01 → 3.17 -3.63 1.01", "N 4.78 -0.92 1.01 → 4.74 -0.93 1.01", "Ga 0.00 -3.67 -0.94 → -0.01 -3.68 -0.97", "Ga 3.18 1.84 -0.94 → 3.17 1.83 -0.96", "N 0.00 -3.71 1.01 → 0.01 -3.62 1.01", "N 3.21 1.85 1.01 → 3.15 1.81 1.01"]}, "run_times": ["r²SCAN single point, in the DFT code, 2 runs (97 atoms): 10 to 11 s each on 16 vCPUs (AMD EPYC).", "HSE06 single point, in the DFT code, 2 runs (97 atoms): 55 to 64 s each on 16 vCPUs (AMD EPYC).", "RPA+ single point on r²SCAN's orbitals, in the DFT code, 2 runs (97 atoms): 1,589 to 1,762 s each on 32 vCPUs (AMD EPYC).", "RPA+ single point on HSE06's orbitals, in the DFT code, 2 runs (97 atoms): 2,237 to 2,287 s each on 32 vCPUs (AMD EPYC)."]}